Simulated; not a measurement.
{"fragment": "CH3CH(CH3)OH", "formula": "C3H8O", "covered_by": "acac*, 4 in the cell, or 2.3 a nm²", "abbreviations": {"acac": "acetylacetonate, C5H7O2"}, "face": "Mo(110)", "about": "Part of a network of reactions for the thermal atomic layer deposition of Mo on itself. The slab was cut from the crystal at rev-vdW-DF2's lattice (a = 3.149 Å), and is 6.7 Å thick, with its lowest 50% of atoms held. In rev-vdW-DF2's tests of this slab with Cl, CO and an adatom, a finer k-mesh than the energies' moved an energy of adsorption by up to 0.03 eV (1.5%), a wider cell (where the site was the same) by 0.02 eV (0.8%), and more held layers by 0.02 eV (0.9%), where the percentages are of those energies' mean size. ", "method": "Plane-wave PAW DFT in our DFT code. rev-vdW-DF2 made the structures and vibrations, from starts that learned potentials proposed, and r²SCAN+rVV10, optB88-vdW and RPBE are single points on those structures. optB88-vdW is close kin to rev-vdW-DF2, so their agreement shows little. RPBE has no dispersion, so it binds large fragments too weakly, to the slab and to each other. A star marks what is adsorbed. Energies are electronic, with no zero-point energy unless they say so. PET-MAD ran with D3 dispersion. The slab is Mo100, with its lowest 50 atoms held, in a cell of 1.75 nm² by 25 Å, with a dipole correction. Its k-mesh is 2×2 shifted for structures and 3×3 for energies, which are extrapolated from a Gaussian smearing of 0.2 eV. Each energy had a search for lower electronic states. rev-vdW-DF2's also tested for a magnet, and the other methods have spin only where it found one. In a bond or a structure the slab's atoms are marked (s) and the layer's (l), and z is from the slab's highest atom under the layer alone. Atoms count as bonded within 1.22 times the sum of their covalent radii plus 0.1 Å, and hollows of different stacking aren't told apart. Wavenumbers are with the slab held still, so by the reduced mass the stretch of a bond to one of its atoms is too low, by up to about half where that atom is much the lighter. The layer is held still too, so the stretch of a heavy atom's bond to one of its light atoms can be several times too low. The layer's copies are spectators, and whatever the equation names is added to them. Every structure has that same count, which stay whole on the slab but are arranged anew, and its energy is taken against the layer alone, as its own search arranged it, which needn't be the lowest way. What is added can squeeze the spectators into the rest of a small cell, which can cost more than on a wide face at this coverage. Only a metal atom that is added, bare or in a complex, may bond to spectators, and not if one of its ligands is their like. Any other bond to one counts as another species, and so as another step. Whether such a layer would form, or last at a process's temperature, isn't tested here.", "the_layer_alone_in_rev-vdW-DF2": {"copies_by_their_bonds": {"C to 1 Mo (×2); C to 2 Mo; O to 2 Mo (×2)": 3, "C to 2 Mo (×3); O to 2 Mo; O to 3 Mo": 1}}, "known_errors": ["Against 9 binding energies of H, O and small molecules on Ru, Rh and Ir, derived from measurements, the mean absolute error was 0.33 eV (29% of the mean size) in rev-vdW-DF2, 0.49 (43%) in r²SCAN+rVV10, 0.33 (29%) in optB88-vdW and 0.29 (25%) in RPBE. In rev-vdW-DF2, all of them were too strong. RPBE's error is mostly that of NH₃ and two alkanes, which it binds too weakly or not at all. In rev-vdW-DF2, 7 differences between them of over 0.2 eV (0.61 on average) were 25% off, and 100% had the right sign. So rev-vdW-DF2 missed our pass mark (0.2 eV and 25%, with differences under 50% off and 85% right in sign). Trends between faces are barely tested. No measured case had a halogen, a precursor or a large ligand, or was on Mo or a compound.", "That check is of clean faces. Among spectators only two values were checked, water's binding among O on Ru and CO's barrier to burning among O on Rh (with 0.44 of a layer, against the measured 0.5), and the mean absolute error was 0.18 eV (20% of the mean size) in rev-vdW-DF2, 0.33 (37%) in r²SCAN+rVV10, 0.18 (21%) in optB88-vdW and 0.27 (30%) in RPBE. These are too few for a pass.", "A lower arrangement may exist. A fragment that is no step's reactant has seldom had such a start.", "Of 161 random states and tops on covered faces, a search twice as long from another seed found one lower by over 0.1 eV for 29 (18%), by 1.12 eV at most, and only a higher one for 25. It found one for 1 of the 2 that had none.", "In 14 random cases with no spin in the narrower cells, VASP's r²SCAN+rVV10 gave the saddles' heights over their two ends within 0.008 eV of this program's on average (1.0% of their mean size), and 0.04 eV at worst."], "search": "The learned potential PET-MAD relaxed 73 starts, and then 32 changes to the lowest. Some were set aside, as it bonded to a spectator (1 start). Another learned potential relaxed the lowest again. DFT relaxed 4 of the proposed structures.", "reaction": "CH3CH(CH3)OH(g) → CH3CH(CH3)OH*", "its_energy_eV": {"covered": {"rev-vdW-DF2": -0.62, "r²SCAN+rVV10": -0.84, "signs": "differ, but only by RPBE's"}, "clean": {"rev-vdW-DF2": -1.03, "r²SCAN+rVV10": -1.19, "optB88-vdW": -1.08, "RPBE": -0.13}}, "rise_from_the_clean_face_eV": {"rev-vdW-DF2": 0.41, "r²SCAN+rVV10": 0.35, "signs": "agree"}, "in_rev-vdW-DF2": {"bonded": "O to 2 Mo", "bonded_on_the_clean_face": "O to 2 Mo", "bonds_to_the_slab_Å": {"O11–Mo(s)": [2.38, 2.46]}, "own_bonds_Å": {"C1–C5": 1.51, "C5–C7": 1.51, "C5–O11": 1.49}, "bader_charge_e": -0.03, "bader_charges_e": {"C1": 0.02, "C5": 0.4, "C7": 0.02, "O11": -1.1}, "work_function_eV": {"the_layer_alone": 3.74, "with_it": 3.39}, "wavenumbers_cm-1": "72 86 110 119 137 202 247 298 368 423 481 533 746 886 911 920 1016 1122 1139 1204 1302 1325 1352 1368 1421 1428 1439 1448 2928 2935 2955 2996 3005 3027 3053 3313", "to_the_nearest_spectators_Å": ["H8–H(l) 2.10", "H6–H(l) 2.13", "H6–O(l) 2.56"], "structure_Å": "C1 0.00 0.00 3.86; H2 -0.01 -0.67 4.73; H3 -0.84 -0.26 3.21; H4 -0.13 1.03 4.22; C5 1.31 -0.16 3.12; H6 1.37 -1.16 2.67; C7 2.54 0.13 3.95; H8 3.45 -0.04 3.35; H9 2.54 1.16 4.32; H10 2.58 -0.55 4.82; O11 1.32 0.72 1.92; H12 1.18 1.67 2.17; Mo(s) -0.05 0.63 -0.12; Mo(s) 2.62 0.58 -0.08; H(l) 5.54 -0.29 3.33; H(l) 2.87 -2.61 3.13; O(l) -0.63 -2.34 1.60"}, "notes": ["Some of the clean face's values are from a cell of another width."], "run_times": ["a search for a fragment's layers with the learned potential PET-MAD (212 atoms): 4,289 s on 16 vCPUs (AMD EPYC).", "anneals by molecular dynamics, and relaxations with a learned potential, and not DFT (156 atoms): 136 s on one shared H100.", "relaxations with a learned potential, and not DFT, 2 runs (156 to 168 atoms): 2 to 3 s each on one shared H100.", "rev-vdW-DF2 relaxation of a slab in our DFT code, 8 runs (156 to 168 atoms): 455 to 1,465 s each on 16 vCPUs (AMD EPYC, Intel Xeon).", "a run of our DFT code that needed more memory, 4 runs (156 to 168 atoms): 304 to 355 s each on 16 vCPUs (AMD EPYC).", "rev-vdW-DF2 single point on a slab in our DFT code, with a search for lower electronic states, 4 runs (156 to 168 atoms): 334 to 816 s each on 32 vCPUs (AMD EPYC, Intel Xeon).", "a search for a fragment's poses with the learned potential PET-MAD (112 atoms): 596 s on 16 vCPUs (AMD EPYC).", "a search for a fragment's poses among spectators with the learned potential PET-MAD (168 atoms): 1,499 s on 16 vCPUs (AMD EPYC).", "r²SCAN+rVV10 single point on a slab in our DFT code, with a search for lower electronic states, 2 runs (156 to 168 atoms): 366 to 420 s each on 16 vCPUs (AMD EPYC).", "optB88-vdW single point on a slab in our DFT code, with a search for lower electronic states, 2 runs (156 to 168 atoms): 179 to 376 s each on 16 vCPUs (AMD EPYC).", "RPBE single point on a slab in our DFT code, with a search for lower electronic states, 2 runs (156 to 168 atoms): 149 to 301 s each on 16 vCPUs (AMD EPYC, Intel Xeon).", "rev-vdW-DF2 single point on a slab in our DFT code, with a search for lower electronic states (156 atoms): 78 s on 16 vCPUs (AMD EPYC).", "rev-vdW-DF2 force constants of an adsorbate by finite differences in our DFT code, 2 runs (168 atoms): 2,491 to 3,901 s each on 16 vCPUs (Intel Xeon)."]}